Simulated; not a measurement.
{"formula": "Ta2Cr2CoNi", "space_group": "Amm2", "property": "relaxed structure and formation energy", "method": {"name": "r²SCAN", "program": "dft", "known_error": "On magnetic metals in our tests, it missed measured formation enthalpies by 0.08 eV per atom and volumes by 2% on average. Its competing phases and elements may have used any of our builds. Put on one zero, their energies agreed within 0.13 meV per atom in nine of ten, but about one magnetic run in fifty ended in another state."}, "notes": ["A learned potential took the relaxation's first steps, and DFT finished it. No distortion of lower symmetry was looked for, except any that an order of spins or orbitals brings, so the crystal may be unstable against one.", "The values with spin–orbit coupling rest on a further run, with no atom moved and the spins started along c. All the others leave it out.", "The hull is built from a list of measured and predicted phases of these elements, in the same method. Most of those were relaxed by a learned potential and then loosely by DFT, which in a few left the potential's cell as it was.", "In our tests the cohesive energies of 22 transition metals missed by 0.4 eV per atom on average, and a compound carries its elements' errors in proportion.", "The states at the Fermi level are averaged over about 0.1 eV.", "A label such as Ta1 counts that element's sites, in the structure's order.", "Our list of phases has no other structure of this formula, so none was compared.", "r²SCAN puts the magnetic metals Cr, Fe and Co too low in energy beside many of their compounds, so one that has been made can seem unstable, most of all where that element is among its competing phases. In our tests, the formation energies of CoSb, Co₂P, Zr₂Co, HfCo₂, FeGe, FeSi and Cr₃Si lay about 0.1 to 0.2 eV per atom above measured ones, but those of Pt's alloys with Cr or Fe (CrPt₃, FePt, FePt₃ and Fe₃Pt) lay about as far below.", "r²SCAN can give a metal moments that are too large, or that the real one lacks, and can choose the wrong order."], "caution": "Some of these results are doubtful; see the notes after them.", "structure": {"cell": {"a": 8.058, "b": 4.768, "c": 8.247}, "sites": [["Ta", "4c", 0.1874, 0, 0], ["Ta", "4c", 0.3184, 0, 0.3329], ["Cr", "2a", 0, 0, 0.494], ["Cr", "2b", 0.5, 0, 0.827], ["Cr", "4d", 0, 0.2449, 0.2515], ["Co", "4e", 0.5, 0.2443, 0.0756], ["Ni", "4c", 0.2511, 0, 0.664]], "relaxed_in": "r²SCAN", "before_relaxation": {"source": "a calculated one, made by putting other elements into a structure from the Materials Project or the Crystallography Open Database and relaxing it with the learned potential PET-OMat", "space_group": "Amm2", "cell": {"a": 8.045, "b": 4.828, "c": 8.206}, "sites": [["Ta", "4c", 0.1876, 0, 0], ["Ta", "4c", 0.3192, 0, 0.3332], ["Cr", "2a", 0, 0, 0.489], ["Cr", "2b", 0.5, 0, 0.8312], ["Cr", "4d", 0, 0.2449, 0.2498], ["Co", "4e", 0.5, 0.2464, 0.0724], ["Ni", "4c", 0.2542, 0, 0.6641]]}}, "values": {"formation_energy_eV_per_atom": -0.06, "energy_above_hull_meV_per_atom": 105, "cohesive_energy_eV_per_atom": 5.44, "band_gap_eV": 0.0, "states_at_fermi_level_per_eV_per_atom": 0.96, "unenhanced_sommerfeld_coefficient_mJ_per_K2_per_mol_of_atoms": 2.26, "density_g_per_cm3": 12.23, "volume_Å3_per_atom": 13.2, "magnetic_order": "ferrimagnetic", "kind_of_order_is_decided_in_this_method": false, "net_moment_μB_per_formula_unit": 1.94, "formation_energy_with_spin_orbit_eV_per_atom": -0.064, "band_gap_with_spin_orbit_eV": 0.0, "states_at_fermi_level_with_spin_orbit_per_eV_per_atom": 0.97, "dimensions_of_bonding": 3, "is_polar": true, "nearest_neighbours_Å": {"Cr–Cr": 2.32, "Co–Co": 2.33, "Cr–Co": 2.36, "Cr–Ni": 2.41, "Ta–Co": 2.76, "Ta–Ni": 2.78}, "neighbours": {"Ta1": "3 Ni (2 at 2.79 and 1 at 2.82 Å), 7 Cr (6 at 2.82 and 1 at 2.90 Å), 2 Co at 2.84 Å and 4 Ta (1 at 2.94, 2 at 2.95 and 1 at 3.02 Å)", "Ta2": "4 Co (2 at 2.76 and 2 at 2.83 Å), 3 Ni (1 at 2.78 and 2 at 2.81 Å), 5 Cr (2 at 2.80, 1 at 2.89 and 2 at 2.90 Å) and 4 Ta (1 at 2.93, 1 at 2.94 and 2 at 2.95 Å)", "Cr1 and Cr3": "4 Cr at 2.32 to 2.45 Å, 2 Ni at 2.46 to 2.47 Å and 6 Ta at 2.82 to 2.90 Å [icosahedron]", "Cr2": "4 Co (2 at 2.36 and 2 at 2.41 Å), 2 Ni at 2.41 Å and 6 Ta (4 at 2.80 and 2 at 2.90 Å) [icosahedron]", "Co": "2 Co at 2.33 and 2.44 Å, 2 Cr at 2.36 and 2.41 Å, 2 Ni at 2.46 Å and 6 Ta (2 at 2.76, 2 at 2.83 and 2 at 2.84 Å) [icosahedron]", "Ni": "4 Cr (1 at 2.41, 1 at 2.46 and 2 at 2.47 Å), 2 Co at 2.46 Å and 6 Ta at 2.78 to 2.82 Å [icosahedron]"}, "lowest_mixture_of_other_formulas": [{"formula": "TaCo", "space_group": "Pm-3m", "share_of_atoms": 0.333, "formation_energy_eV_per_atom": -0.207, "structure_is_from": "the Materials Project"}, {"formula": "Cr", "share_of_atoms": 0.333}, {"formula": "Ta2Ni", "space_group": "I4/mcm", "share_of_atoms": 0.2, "formation_energy_eV_per_atom": -0.253, "structure_is_from": "the Materials Project"}, {"formula": "TaNi3", "space_group": "I4/mmm", "share_of_atoms": 0.133, "formation_energy_eV_per_atom": -0.341, "structure_is_from": "the Materials Project"}], "energy_above_that_mixture_meV_per_atom": 105}, "notes_on_the_results": {"notes": ["The formation energy is relative to bcc Ta, antiferromagnetic bcc Cr, ferromagnetic fcc Co (lower in r²SCAN than its usual form) and ferromagnetic fcc Ni.", "The magnetic order is undecided, since the lowest states are too close to rank with confidence."]}, "run_times": {"relaxation_and_ground_state": ["The learned potential PET-OMat, first guess at the structure, which DFT may not use (12 atoms): 11 s on 4 vCPUs (Intel Xeon).", "r²SCAN single point, 11 runs (spin-polarised): from 2.0 min to 7.7 min (both of those: 12 atoms, 216 k-points, light settings) on 4 vCPUs (Intel Xeon), summing to 42 min.", "r²SCAN single point, 4 runs (spin-polarised, light settings): from 74 s (12 atoms, 216 k-points) to 5.1 min (24 atoms, 108 k-points) on 16 vCPUs (AMD EPYC), summing to 12 min.", "r²SCAN relaxation (12 atoms, 256 k-points, spin-polarised, 6 steps): 82 s on 4 vCPUs (AMD EPYC 9R45).", "r²SCAN relaxation (24 atoms, 128 k-points, spin-polarised, 5 steps): 7 s on one H100 GPU.", "r²SCAN relaxation (24 atoms, 128 k-points, spin-polarised, 13 steps): 8.4 min on 16 vCPUs (AMD EPYC).", "r²SCAN single point, 24 runs: from 13 s (12 atoms, 216 k-points, light settings) to 11 min (24 atoms, 120 k-points, spin-polarised, light settings) on 4 vCPUs, summing to 66 min.", "r²SCAN single point (24 atoms, 288 k-points, spin-polarised): 7 s on one H100 GPU.", "r²SCAN single point, with its SCF unconverged, 2 runs (12 atoms, 216 k-points, spin-polarised, light settings): 9.3 to 12 min each on 4 vCPUs (Intel Xeon 6975P-C).", "r²SCAN relaxation (12 atoms, 216 k-points, spin-polarised, 10 steps): 24 min on 4 vCPUs (Intel Xeon Platinum 8488C).", "r²SCAN single point with band energies (12 atoms, 576 k-points, bands at 244 k-points, spin-polarised): 3.1 min on 4 vCPUs (AMD EPYC 9R45).", "r²SCAN single point with density of states (12 atoms, 108 k-points, 864-point k-mesh for the density of states, spin-polarised): 49 s on 4 vCPUs (AMD EPYC 9R45).", "r²SCAN+SOC single point with density of states (12 atoms, 108 k-points, 864-point k-mesh for the density of states): 16 min on 4 vCPUs (Intel Xeon 6975P-C).", "Together these used 17 vCPU-hours and 14 s of an H100."]}}